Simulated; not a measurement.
{"formula": "YNbAl", "space_group": "P4/nmm", "property": "electric field gradients and quadrupole couplings", "method": {"name": "r²SCAN", "program": "dft", "known_error": "In our tests on 74 crystals, 83 quadrupole couplings of various elements lay typically 10% from the measured ones, and within 25% four times in five, though small ones can be far off."}, "notes": ["The gradients are for atoms at rest. Vzz is the tensor's principal value of largest size. A coupling is the size of eQVzz/h, for the isotope's tabulated quadrupole moment Q (Stone, IAEA, INDC(NDS)-0833, 2021)."], "caution": "Some of these results are doubtful; see the notes after them.", "structure": {"origin_choice": 2, "cell": {"a": 4.095, "c": 8.141}, "sites": [["Y", "2c", 0.25, 0.25, 0.3413], ["Nb", "2a", 0.75, 0.25, 0], ["Al", "2c", 0.25, 0.25, 0.7606]], "relaxed_in": "r²SCAN", "starting_structure": "a calculated one from the Alexandria database"}, "values": {"sites": {"Y": {"Vzz_1e21_V_per_m2": -3.74, "asymmetry": 0.0}, "Nb": {"Vzz_1e21_V_per_m2": -3.27, "asymmetry": 0.0, "isotope": "93Nb", "quadrupole_coupling_size_MHz": 25.3, "highest_NQR_line_MHz": 4.22}, "Al": {"Vzz_1e21_V_per_m2": -0.82, "asymmetry": 0.0, "Vzz_axis": "along c", "isotope": "27Al", "quadrupole_coupling_size_MHz": 2.91, "highest_NQR_line_MHz": 0.874}}}, "ground_state": {"method": "r²SCAN", "program": "dft", "energy_above_hull_meV_per_atom": 74, "magnetic_order": "none"}, "notes_on_the_results": {"notes": ["By Löwdin's projections, Al's p orbital along the axis of Vzz holds 0.96 electrons, and the two across it 0.82 each on average. These counts move charge from anions to cations, so they compare only between sites with like neighbours, and to about 0.03 electron. In our tests an imbalance of under 0.2 electron followed the gradient poorly.", "At Y and Nb, a coarser mesh of k-points may change the gradient by up to a quarter, or by 0.04 × 10²¹ V/m² where it is small."]}, "run_times": {"this_property": ["r²SCAN single point with electric field gradients (6 atoms, 2,744 k-points): 8 s on 16 vCPUs (AMD EPYC).", "r²SCAN single point with electric field gradients (6 atoms, 1,352 k-points): 14 s on 4 vCPUs (AMD EPYC).", "r²SCAN single point (6 atoms, 648 k-points): 13 s on 4 vCPUs (AMD EPYC).", "Together these used 3.9 vCPU-minutes."]}}